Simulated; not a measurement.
{"material": "GaN with Gd on 8.33% of the cation sites, as a (0001) film at -2% biaxial strain", "wanted": "its permittivity, stiffness and piezoelectric constants", "series": ["GaN with 4 X on cation sites, in a cell of 48 formula units, as a film at -2% strain: the element X changes", "GaN with 4 Gd on cation sites, in a cell of 48 formula units, as a film: the strain changes", "GaN with n Gd on cation sites, in a cell of 48 formula units, as a film at -2% strain: the number n changes"], "method": "Plane-wave PAW DFT in our DFT code, at 0 K, in a neutral periodic cell of 48 formula units, Ga44Gd4N48, with a smooth cutoff centred at 570 eV (510 in HSE06). Structures were searched with the learned potential PET-MAD, and relaxed on the forces of r²SCAN+rVV10. The cations are in one fixed quasi-random arrangement. The film is a bulk cell with no surfaces, whose plane is held at this strain from the same composition's stress-free wurtzite phase (positive is tensile). Its height is free. The 4f shell of Gd is held in the core. Values in r²SCAN, PBEsol and LDA are each relaxed again in that functional, on its own lattice. Gaps are between the last filled and the first empty level on four k-points that include Γ, after a search for lower electronic states, and HSE06's are on the r²SCAN+rVV10 structures. Optical permittivities and Born charges are by perturbation theory, on k-points that our DFT code refines. The ions' harmonic response, the stiffness and the Berry phases are by finite differences on a shifted 2×2×2 k-mesh.", "definitions": "Permittivities are relative and at fixed strain, stiffnesses are at fixed field, and piezoelectric constants are the proper ones. All are those of one domain, with no part from moving walls, hopping defects or a change of phase. Axis 3 is c, from a cation to the anion that it bonds along c, and the tensors are averaged about it. d33f = e33/C33 and e31f = e31 − e33·C13/C33 are a clamped film's, kt² = e33²/(e33² + ε₀·ε33·C33), and the sound speed is the longitudinal one at open circuit. Stiffnesses are the slopes of the stress in the strained state, and C13 is that of σ3. The effective polar frequency is that at which one vibration with all the Born charges' strength would give the ions' part of the permittivity. The shifts are means along axis 3, for a field or a strain along it, and linearity is tested only there. Coordinations are Hoppe's effective ones.", "known_errors": ["Mean errors of r²SCAN+rVV10 against measurements at room temperature, with marks that were set beforehand: undoped wurtzites' stiffness, 5% on 15 values (mark 10%); undoped wurtzites' piezoelectric constants, 17% on 6 values (mark 20%); undoped wurtzites' static permittivity, 8% on 5 values (mark 15%); d33 in wurtzite alloys other than AlScN, 57% on 4 values (mark 30%), which misses; their gain in d33, 37% on 6 changes with doping (mark 50%); wurtzites' optical permittivity, 12% on 11 values (mark 10%) and 37% on 5 changes with doping (mark 50%), which misses.", "For GaN alone, the sizes were off by these amounts: static permittivity +0 to +1% (2 values); stiffness −2 to +5% (5 values); optical permittivity +1% (1 value).", "Most alloys' measured values are films' or resonators', and laboratories differ by up to about half, so that error may not all be the method's. Strained films, GaN's piezoelectric constants and hosts other than AlN, GaN and ZnO weren't checked against measurements.", "Against denser k-meshes, in three alloys, the semilocal permittivities, stiffnesses and e33 moved by 0.2% at most, and the shears' e by under 2%.", "In 8 polar cells VASP, along our DFT code's patterns of shifts, differed on average by 12.6% in the ions' part of ε33, 1.2% in e33 and 0.3% in C33.", "In 12 nitride alloys, the standard deviation between two or three quasi-random arrangements was 0 to 8% in e33, 1 to 12% in d33f and 0 to 5% in ε33."], "phases": {"wurtzite": {"static_permittivity_33": {"r²SCAN+rVV10": 11.21, "r²SCAN": 11.31, "PBEsol": 11.83, "LDA": 11.38}, "static_permittivity_11": {"r²SCAN+rVV10": 9.78, "r²SCAN": 9.82, "PBEsol": 10.34, "LDA": 10.0}, "optical_permittivity_33": {"r²SCAN+rVV10": 5.82, "r²SCAN": 5.8, "PBEsol": 6.32, "LDA": 6.15}, "optical_permittivity_11": {"r²SCAN+rVV10": 5.53, "r²SCAN": 5.52, "PBEsol": 6.01, "LDA": 5.85}, "e33_C_per_m2": {"r²SCAN+rVV10": 0.7, "r²SCAN": 0.64, "PBEsol": 0.66, "LDA": 0.73}, "e31_C_per_m2": {"r²SCAN+rVV10": -0.64, "r²SCAN": -0.61, "PBEsol": -0.62, "LDA": -0.66}, "e15_C_per_m2": {"r²SCAN+rVV10": -0.44, "r²SCAN": -0.41, "PBEsol": -0.42, "LDA": -0.45}, "d33f_pm_per_V": {"r²SCAN+rVV10": 1.89, "r²SCAN": 1.74, "PBEsol": 1.89, "LDA": 1.96}, "e31f_C_per_m2": {"r²SCAN+rVV10": -0.87, "r²SCAN": -0.81, "PBEsol": -0.84, "LDA": -0.9}, "thickness_coupling_kt2_percent": {"r²SCAN+rVV10": 1.3, "r²SCAN": 1.1, "PBEsol": 1.2, "LDA": 1.4}, "C33_GPa": {"r²SCAN+rVV10": 371, "r²SCAN": 367, "PBEsol": 351, "LDA": 375}, "C11_GPa": {"r²SCAN+rVV10": 344, "r²SCAN": 342, "PBEsol": 326, "LDA": 345}, "C12_GPa": {"r²SCAN+rVV10": 159, "r²SCAN": 155, "PBEsol": 151, "LDA": 162}, "C13_GPa": {"r²SCAN+rVV10": 120, "r²SCAN": 115, "PBEsol": 114, "LDA": 124}, "C44_GPa": {"r²SCAN+rVV10": 78, "r²SCAN": 79, "PBEsol": 74, "LDA": 78}, "sound_speed_along_c_km_per_s": {"r²SCAN+rVV10": 7.57, "r²SCAN": 7.54, "PBEsol": 7.37, "LDA": 7.52}, "gap_eV": {"r²SCAN+rVV10": 2.4, "r²SCAN": 2.4, "PBEsol": 1.93, "LDA": 2.14, "HSE06": 3.29}, "lattice_constants_A": {"r²SCAN+rVV10": [3.17, 5.289], "r²SCAN": [3.177, 5.299], "PBEsol": [3.174, 5.297], "LDA": [3.145, 5.251]}, "what_explains_them_in_r²SCAN+rVV10": {"c_over_a": 1.668, "mean_u": 0.373, "least_and_most_buckling_of_a_column_A": [0.53, 0.73], "volume_per_cation_site_A3": 23.02, "density_g_per_cm3": 6.567, "by_element": {"Ga": {"coordination": 4.0, "bond_A": 1.935, "bader_charge_e": 1.66, "born_charge_11_33_e": [2.63, 2.79], "shift_against_N_pm_per_MV_per_cm": 0.23, "shift_against_N_pm_per_percent_of_strain": 0.61}, "Gd": {"coordination": 4.0, "bond_A": 2.208, "bader_charge_e": 1.89, "born_charge_11_33_e": [3.23, 3.39], "shift_against_N_pm_per_MV_per_cm": 0.35, "shift_against_N_pm_per_percent_of_strain": 3.15}, "N": {"coordination": 3.8, "bond_A": 1.943, "bader_charge_e": -1.68, "born_charge_11_33_e": [-2.68, -2.84]}}, "mean_stress_in_the_plane_GPa": -8.1, "effective_polar_frequency_11_33_per_cm": [555, 521], "ions'_part_of_the_permittivity_33": {"linear": 5.39, "between fields of ±1 MV/cm": 5.39}, "with_the_ions_clamped": {"e33_C_per_m2": -0.97, "C33_GPa": 452}, "ions'_part_of_e33_C_per_m2": {"linear": 1.67, "between strains of ±0.5%": 1.67}}}}, "changes": {"from": "GaN with Gd on 8.33% of the cation sites, as a (0001) film at 0% biaxial strain", "the wurtzite phase's static permittivity along c": {"r²SCAN+rVV10": -0.4, "r²SCAN": -0.4, "PBEsol": -0.48, "LDA": -0.45, "methods_agree_on_the_sign": "yes"}, "the wurtzite phase's e33, in C/m²": {"r²SCAN+rVV10": -0.34, "r²SCAN": -0.34, "PBEsol": -0.36, "LDA": -0.36, "methods_agree_on_the_sign": "yes"}, "the wurtzite phase's d33 with its plane clamped, in pm/V": {"r²SCAN+rVV10": -1.22, "r²SCAN": -1.2, "PBEsol": -1.35, "LDA": -1.28, "methods_agree_on_the_sign": "yes"}, "the wurtzite phase's thickness coupling kt², in %": {"r²SCAN+rVV10": -1.8, "r²SCAN": -1.6, "PBEsol": -1.8, "LDA": -1.9, "methods_agree_on_the_sign": "yes"}, "the wurtzite phase's C33, in GPa": {"r²SCAN+rVV10": 35, "r²SCAN": 35, "PBEsol": 35, "LDA": 37, "methods_agree_on_the_sign": "yes"}}, "r²SCAN+rVV10_structure_of_the_wurtzite_phase": {"cell_A": [[9.511, 0.0, 0.0], [0.0, 10.982, 0.0], [0.0, 0.0, 10.577]], "fractional_positions": {"Ga": "0.9984 0.0025 0.0000; 0.1645 0.2507 0.9985; 0.0018 0.1676 0.2500; 0.1588 0.4157 0.2460; 0.9946 0.9995 0.4994; 0.1596 0.2516 0.4991; 0.9995 0.1670 0.7488; 0.1627 0.4176 0.7549; 0.9974 0.5009 0.9997; 0.1637 0.7496 0.0006; 0.0021 0.6674 0.2494; 0.1608 0.9161 0.2447; 0.9933 0.4985 0.5007; 0.1587 0.7539 0.4989; 0.0012 0.6647 0.7496; 0.1607 0.9148 0.7572; 0.3318 0.0004 0.0007; 0.5004 0.2465 0.0069; 0.3289 0.1718 0.2458; 0.5061 0.4089 0.2461; 0.5071 0.2451 0.4922; 0.3297 0.1607 0.7540; 0.3297 0.5028 0.0106; 0.4965 0.7522 0.9939; 0.3287 0.6774 0.2471; 0.5005 0.9211 0.2425; 0.5051 0.7540 0.5076; 0.3275 0.6710 0.7537; 0.5015 0.9167 0.7565; 0.6687 0.0012 0.9988; 0.8334 0.2494 0.9991; 0.6705 0.1638 0.2492; 0.8368 0.4109 0.2506; 0.6753 0.9966 0.4979; 0.8336 0.2486 0.4988; 0.6684 0.1582 0.7464; 0.8392 0.4149 0.7509; 0.6697 0.4983 0.0029; 0.8376 0.7532 0.9953; 0.8390 0.9211 0.2484; 0.6774 0.4973 0.5048; 0.8366 0.7505 0.5071; 0.6714 0.6696 0.7502; 0.8364 0.9175 0.7504", "Gd": "0.3360 0.0003 0.4985; 0.5019 0.4073 0.7573; 0.3311 0.5027 0.4851; 0.6655 0.6717 0.2535", "N": "0.0007 0.0055 0.1835; 0.1638 0.2520 0.1816; 0.9981 0.1637 0.4362; 0.1397 0.4080 0.4261; 0.0006 0.0016 0.6858; 0.1672 0.2506 0.6872; 0.9994 0.1674 0.9338; 0.1655 0.4179 0.9410; 0.9963 0.5021 0.1839; 0.1627 0.7503 0.1835; 0.9974 0.6634 0.4366; 0.1446 0.9117 0.4262; 0.0007 0.4988 0.6864; 0.1630 0.7527 0.6856; 0.0004 0.6655 0.9337; 0.1635 0.9164 0.9418; 0.3294 0.0036 0.1896; 0.5017 0.2427 0.1886; 0.3301 0.1900 0.4260; 0.5266 0.4074 0.4311; 0.3291 0.9937 0.7094; 0.4979 0.2210 0.6732; 0.3328 0.1686 0.9392; 0.4964 0.4166 0.9658; 0.3330 0.5025 0.2011; 0.4803 0.7623 0.1724; 0.3340 0.6971 0.4295; 0.5256 0.9081 0.4240; 0.3179 0.5086 0.6945; 0.4986 0.7506 0.6934; 0.3299 0.6669 0.9384; 0.5013 0.9199 0.9393; 0.6704 0.9999 0.1828; 0.8358 0.2467 0.1849; 0.6727 0.1606 0.4336; 0.8347 0.4131 0.4354; 0.6689 0.9933 0.6846; 0.8318 0.2487 0.6853; 0.6659 0.1679 0.9336; 0.8338 0.4150 0.9353; 0.6722 0.4835 0.1826; 0.8534 0.7618 0.1766; 0.6689 0.6649 0.4633; 0.8358 0.9126 0.4347; 0.6857 0.5067 0.6863; 0.8385 0.7526 0.6912; 0.6674 0.6669 0.9393; 0.8340 0.9195 0.9340"}}, "run_times": ["one phase's search with PET-MAD, and its r²SCAN+rVV10 relaxations in our DFT code (96 atoms): 164 s on 4 vCPUs (AMD EPYC).", "one phase's search with PET-MAD, and its r²SCAN+rVV10 relaxations in our DFT code (96 atoms): 156 s on 8 vCPUs (AMD EPYC).", "one phase's r²SCAN+rVV10 relaxations in our DFT code as a clamped film, with starts and steps from PET-MAD (96 atoms): 108 s on 8 vCPUs (AMD EPYC).", "r²SCAN+rVV10 relaxations and responses to fields and strains, for 1 phase, in our DFT code (96 atoms): 8,058 s on 16 vCPUs (Intel Xeon Platinum 8488C).", "the phases relaxed again in r²SCAN, in our DFT code, with steps from PET-MAD (96 atoms): 107 s on 8 vCPUs (Intel Xeon).", "r²SCAN relaxations and responses to fields and strains, for 1 phase, in our DFT code (96 atoms): 6,975 s on 16 vCPUs (Intel Xeon Platinum 8488C).", "the phases relaxed again in PBEsol, in our DFT code, with steps from PET-MAD (96 atoms): 119 s on 8 vCPUs (AMD EPYC 9755).", "PBEsol relaxations and responses to fields and strains, for 1 phase, in our DFT code (96 atoms): 1,986 s on 16 vCPUs (AMD EPYC 9R45).", "the phases relaxed again in LDA, in our DFT code, with steps from PET-MAD (96 atoms): 127 s on 8 vCPUs (AMD EPYC 9755).", "LDA relaxations and responses to fields and strains, for 1 phase, in our DFT code (96 atoms): 1,657 s on 16 vCPUs (AMD EPYC 9R45).", "HSE06 single points in our DFT code, with a search for lower electronic states (96 atoms): 13 s on one H100."]}